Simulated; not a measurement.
{"formula": "K4BeP2", "space_group": "R-3m", "property": "point defect", "of": {"defect": "interstitial H"}, "method": {"name": "r²SCAN+rVV10 supercell at one k-point, searched from several starting structures in PBEsol, corrected for its size, and set against HSE06's band edges", "program": "VASP 6.6.1, with our DFT code for the band edges and the permittivity, and pydefect 0.10.1 for the correction", "known_error": "Hydrogen's levels were 0.07 eV from measured ones on average in eight semiconductors; formation energies were 0.5 eV off for Schottky and Frenkel pairs, nearly all in halides, and a like calculation of neutral oxygen vacancies was 0.8 eV off."}, "notes": ["Charges from +1 to −1 were calculated, in a supercell of 56 atoms whose images lie 11.1 Å apart. There, at one mean-value k-point, away from Γ, VASP relaxed eleven defect structures with PBEsol, and then, with r²SCAN+rVV10, the best at each charge that the defect held. A relaxation stops, often at its first step in the second functional, once it is predicted to gain under 4 meV more in the first or 8 meV in the second, and that gain is counted. One that runs out of steps may have up to 50 meV left. The size correction (after Kumagai and Oba) uses a static permittivity of 6.4 to 10.0 by axis.", "H₂ is taken as no richer than at 1000 K and 1 bar, and all else is at 0 K.", "Only its likeliest places were calculated, so a lower one may have been missed. Only the nearest neighbours are listed, so longer bonds may be left out.", "The remaining notes are on the crystal's structure and ground state.", "The gap in r²SCAN+rVV10 is typically 20 to 30% too narrow, by our tests."], "caution": "Some of these results are doubtful; see the notes after them.", "structure": {"cell": {"a": 5.529, "c": 25.056}, "sites": [["K", "6c", 0, 0, 0.2085], ["K", "6c", 0, 0, 0.3761], ["Be", "3a", 0, 0, 0], ["P", "6c", 0, 0, 0.0791]], "relaxed_in": "r²SCAN+rVV10", "starting_structure": "a measured one from the Crystallography Open Database"}, "values": {"host_band_gap_eV": 1.89, "stable_charges": [1, -1], "further_charges_may_be_stable": true, "transition_levels": [{"charges": "+1/-1", "above_valence_band_eV": 1.08, "below_conduction_band_eV": 0.81}], "formation_energy_with_fermi_level_at_valence_band_top_eV": {"+1": 0.09, "-1": 2.24}, "formation_energy_with_fermi_level_in_mid_gap_eV": 1.04, "growth_for_these_energies": {"favours_the_defect": "most", "chemical_potentials_from_elements_at_0_K_eV": {"H": -0.71}, "in_equilibrium_with": ["H₂ gas at 1000 K and 1 bar"]}}, "ground_state": {"method": "r²SCAN+rVV10", "program": "our DFT code", "energy_above_hull_meV_per_atom": 0, "magnetic_order": "none"}, "notes_on_the_results": {"notes": ["Aligned by the mean electrostatic potential, HSE06's valence-band top lies 0.25 eV below r²SCAN+rVV10's, and its conduction-band bottom 0.12 eV above r²SCAN+rVV10's, whose gap is 1.51 eV with the supercell's settings. Unless it is said below, a deep level stays put while those edges move, so its depth changes by that edge's shift.", "The level (+1/−1) is where those two charges cross, but the charge 0 may be stable between them, since the search for a trapped electron found only one that has at most a quarter of its orbital on any one atom, and whose depth this method can't give. Such a carrier can still be a small polaron that one atom shares with its neighbours. By r²SCAN or r²SCAN+rVV10, with the self-interaction taken out, most that we examined had over two thirds of their orbital on seven atoms. The charge of −1 may not be stable at all, since the state at a charge of 0 may lie lower.", "At a charge of +1, it has 1 P at 1.44 Å. At a charge of −1, it has 8 K at 2.76 to 3.24 Å.", "These further numbers aren't settled. A state at a charge of 0 isn't counted, since a carrier might trap itself more deeply. If it is counted, then by r²SCAN+rVV10's own states, at +1, 0 and −1, the metastable (+1/0) lies 0.37 eV below the conduction-band bottom. At a charge of 0 the search for a trapped electron found one that is bound by 0.82 eV, but only 17% of it lies on its leading atom. The distortion that traps the electron costs 0.73 eV, so that its light would peak at 0.34 eV."]}, "run_times": {"this_property": ["Our DFT code, r²SCAN single point, 2 runs (7 atoms): 3 s (49 k-points) and 6 s (196 k-points) on 4 vCPUs (AMD EPYC).", "Our DFT code, r²SCAN single point with band energies, 2 runs (7 atoms, 49 k-points): 3 s (bands at 9 k-points) and 7 s (bands at 36 k-points) on 4 vCPUs (AMD EPYC).", "Our DFT code, HSE06 single point with band energies (7 atoms, 49 k-points, bands at 1 k-point): 20 s on 16 vCPUs (Intel Xeon).", "Our DFT code, r²SCAN single point with band energies (7 atoms, 108 k-points, bands at 4 k-points): 5 s on 4 vCPUs (Intel Xeon).", "Our DFT code, r²SCAN DFPT Γ-point phonons, permittivity and Born charges with their ground state (7 atoms, 108 k-points, further k-points of its own for the field's response): 24 s on 16 vCPUs (Intel Xeon).", "pydefect, finite-size charge corrections, 17 runs: 2 to 3 s each on 4 vCPUs (AMD EPYC), summing to 39 s.", "Its runs, timed or not, include those on the perfect crystal, and any on an element, but not those behind its hull of competing phases."]}}